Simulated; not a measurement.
{"formula": "Bi3Mg2Sb3O14", "space_group": "R-3m", "property": "electric field gradients and quadrupole couplings", "method": {"name": "r²SCAN", "program": "dft", "known_error": "In our tests on 74 crystals, 83 quadrupole couplings of various elements lay typically 10% from the measured ones, and within 25% four times in five, though small ones can be far off."}, "notes": ["The gradients are for atoms at rest. Vzz is the tensor's principal value of largest size. A coupling is the size of eQVzz/h, for the isotope's tabulated quadrupole moment Q (Stone, IAEA, INDC(NDS)-0833, 2021, and for Bi arXiv:2503.19488). A site's number counts its element's sites in the structure's order. The gradients are calculated with harder PAW data than usual, which can change the gradients at elements other than Bi by about a tenth.", "Spin–orbit coupling is left out, which can move the gradients at and beside Bi and Sb. In our tests it moved some heavy elements' by next to nothing, and Bi's in Bi₂Se₃ by over half.", "The remaining notes are on the crystal's structure and ground state.", "With spin–orbit coupling a gap in r²SCAN is usually too narrow, so it needn't be nearer the real one than the gap without."], "structure": {"cell": {"a": 7.404, "c": 17.713}, "sites": [["Bi", "9d", 0.5, 0, 0.5], ["Mg", "3a", 0, 0, 0], ["Mg", "3b", 0, 0, 0.5], ["Sb", "9e", 0.5, 0, 0], ["O", "6c", 0, 0, 0.1113], ["O", "18h", 0.1345, 0.8655, 0.6866], ["O", "18h", 0.1426, 0.8574, 0.4419]], "relaxed_in": "r²SCAN", "starting_structure": "a guess, made by putting other elements into another crystal's structure, and relaxing or resizing it with learned potentials"}, "values": {"sites": {"Bi": {"Vzz_1e21_V_per_m2": -26.6, "asymmetry": 0.59, "Vzz_axis": "towards a neighbouring O", "isotope": "209Bi", "quadrupole_coupling_size_MHz": 271, "highest_NQR_line_MHz": 43.9}, "Mg1": {"Vzz_1e21_V_per_m2": -5.49, "asymmetry": 0.0, "isotope": "25Mg", "quadrupole_coupling_size_MHz": 26.4, "highest_NQR_line_MHz": 7.93}, "Mg2": {"Vzz_1e21_V_per_m2": 1.03, "asymmetry": 0.0, "isotope": "25Mg", "quadrupole_coupling_size_MHz": 4.97, "highest_NQR_line_MHz": 1.49}, "Sb": {"Vzz_1e21_V_per_m2": -14.9, "asymmetry": 0.18, "isotope": "121Sb", "quadrupole_coupling_size_MHz": 196, "highest_NQR_line_MHz": 58.3}, "O1": {"Vzz_1e21_V_per_m2": -0.44, "asymmetry": 0.0, "isotope": "17O", "quadrupole_coupling_size_MHz": 0.274, "highest_NQR_line_MHz": 0.082}, "O2": {"Vzz_1e21_V_per_m2": 8.24, "asymmetry": 0.73, "isotope": "17O", "quadrupole_coupling_size_MHz": 5.1, "highest_NQR_line_MHz": 1.41}, "O3": {"Vzz_1e21_V_per_m2": 7.69, "asymmetry": 0.06, "isotope": "17O", "quadrupole_coupling_size_MHz": 4.76, "highest_NQR_line_MHz": 1.43}}}, "ground_state": {"method": "r²SCAN", "program": "dft", "energy_above_hull_meV_per_atom": 7, "magnetic_order": "none"}, "notes_on_the_results": {"notes": ["By Löwdin's projections, Bi's p orbital along the axis of Vzz holds 0.54 electrons, and the two across it 0.50 each on average. These counts move charge from anions to cations, so they compare only between sites with like neighbours, and to about 0.03 electron. In our tests an imbalance of under 0.2 electron followed the gradient poorly.", "The remaining notes are on the crystal's structure and ground state.", "Without spin–orbit coupling, a wide gap in r²SCAN of an oxide of Bi is typically within about 10% of the measured edge of absorption."]}, "run_times": {"this_property": ["r²SCAN single point with electric field gradients (22 atoms, 5×5×5 k-mesh, 800 eV cutoff): 30 s on 4 vCPUs (AMD EPYC).", "r²SCAN single point (22 atoms, 5×5×5 k-mesh): 16 s on 4 vCPUs (AMD EPYC).", "Together these used 3.1 vCPU-minutes."]}}